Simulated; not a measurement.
{"formula": "CrP4O12", "space_group": "P2_1", "property": "refractive index and optical absorption", "method": {"name": "r²SCAN+U by independent particles, moved to HSE06's gap, without excitons, local fields, phonons or spin–orbit coupling", "program": "dft", "known_error": "We have no test on magnets, and in our tests on 54 other crystals with direct gaps over 1.2 eV, it missed the refractive index measured below the gap by 3% on average."}, "notes": ["The onsets share the error of HSE06's gap. In our tests on 44 magnetic insulators of 3d metals, HSE06 missed the measured gap, mostly an edge of absorption, by 0.7 eV on average, and was usually too wide.", "Coordinates of k are in the reciprocal axes of the conventional cell.", "The remaining notes are on the crystal's structure and ground state.", "r²SCAN+U can choose the wrong magnetic order, or give one to a crystal that really has none."], "caution": "Some of these results are doubtful; see the notes after them.", "structure": {"cell": {"a": 5.076, "b": 13.355, "c": 7.351, "beta": 101.32}, "sites": [["Cr", "2a", 0.0027, -0.0011, 0.0082], ["P", "2a", 0.2826, 0.5918, 0.364], ["P", "2a", 0.3788, 0.9476, 0.4013], ["P", "2a", 0.472, 0.363, 0.9313], ["P", "2a", 0.4756, 0.1359, 0.9434], ["O", "2a", 0.1308, 0.6819, 0.3876], ["O", "2a", 0.126, 0.5081, 0.2442], ["O", "2a", 0.1433, 0.9924, 0.2629], ["O", "2a", 0.1981, 0.378, 0.9765], ["O", "2a", 0.2055, 0.1213, 0.9932], ["O", "2a", 0.2956, 0.5791, 0.942], ["O", "2a", 0.3268, 0.8971, 0.5653], ["O", "2a", 0.3036, 0.923, 0.9592], ["O", "2a", 0.419, 0.5415, 0.553], ["O", "2a", 0.448, 0.7501, 0.0317], ["O", "2a", 0.4541, 0.378, 0.7165], ["O", "2a", 0.4595, 0.1143, 0.7303]], "relaxed_in": "r²SCAN+U (U = 1 eV on Cr)", "starting_structure": "a calculated one from the Materials Project"}, "values": {"refractive_index_at_long_wavelengths": 1.85, "electronic_permittivity": 3.47, "refractive_index_at_589_nm": 1.11, "refractive_index_at_589_nm_by_polarisation": {"nearly perpendicular to the ab plane": 0.5, "along b": 1.08, "at 7° from a": 1.73}, "birefringence_at_long_wavelengths": 0.477, "birefringence_at_589_nm": 1.226, "abbe_number": null, "onset_of_direct_absorption_at_1_per_μm_eV": 1.72, "onset_above_band_gap_eV": 0.01, "onset_of_direct_absorption_at_10_per_μm_eV": 1.73, "direct_absorption_at_589_nm_per_μm": 13, "efficiency_of_an_ideal_solar_cell_0.5_μm_thick_by_direct_absorption_percent": 24.5}, "ground_state": {"method": "r²SCAN+U", "program": "dft", "energy_above_hull_meV_per_atom": 65, "magnetic_order": "ferromagnetic", "kind_of_order_is_decided_in_this_method": false}, "notes_on_the_results": {"notes": ["Every transition is moved up by 0.94 eV, which makes the least direct gap 1.72 eV, as in HSE06. That is also its band gap, to within 0.02 eV.", "The transition across r²SCAN+U's least direct gap, at a point near k = (0.15, 0, −0.06), is weak: its Kane energy 2|p|²/m is 0.13 eV, as a mean over polarisations. That is summed over the 2 transitions within about 0.03 eV of the lowest. No transition at that point up to 3.0 eV higher has a mean Kane energy of 1 eV. But absorption is strong just above that gap, so the transition across the least direct gap doesn't describe the edge.", "The polarisations' onsets lie close together: their spread, from where one reaches 1 per μm to where all do, is 0.03 eV.", "Up to 9 eV, the mean ε₂, smoothed by 0.1 eV, has peaks of 6.7 at 1.8 eV, 0.46 at 3.1 eV, 0.65 at 4.3 eV and 1.7 at 6.2 eV.", "Light of 589 nm lies above the direct gap, so the index there is the real part of a complex one, which we haven't tested and which can change fast with the wavelength. The mean index doesn't rise from 656 nm to 486, where it is 1.67 and 1.32, so it has no Abbe number.", "The mean indices, the absorption, its onsets and the efficiency are from n and k averaged over the three principal polarisations, whose permittivities are the eigenvalues of the complex tensor. The electronic permittivity is the mean of those eigenvalues in the static limit, and so needn't be the mean index squared. At 589 nm the three polarisations have indices of 0.50, 1.08 and 1.73, and coefficients 4πk/λ of 33, 4.2 and 2.6 per μm. Where the polarisations differ much, a real film or powder can be far from their mean, depending on its grains' size and orientation. Strong transitions at lower photon energies push at least one polarisation's ε₁ near or below zero there. Local fields and those transitions' lifetimes would move and weaken that resonance, so the values at this wavelength are only rough.", "Sunlight (AM1.5G) offers 22.3 mA/cm² above the band gap of 1.71 eV, of which a film 500 nm thick on a mirror, with no reflection at its front, absorbs 18.9. With only the radiative loss of a perfect absorber with that gap, a film's efficiency would be 24.5%. That is as uncertain as the absorption near the edge.", "The shift exceeds the gap that it corrects, so the strength of the absorption near the edge is uncertain. Where that absorption is strong, the index is uncertain too, even at long wavelengths. In a magnet one shift for all transitions is crude, and those within an ion's own shell, which colour many such crystals, are missing.", "The remaining notes are on the crystal's structure and ground state.", "The magnetic order is undecided, since the lowest states are too close to rank with confidence.", "In our tests on oxides of tetravalent or pentavalent Cr, so narrow a gap in r²SCAN with a U was typically a quarter of HSE06's. So it may be several times too narrow, though the only one that we could set against measurement was too wide."]}, "run_times": {"this_property": ["HSE06 single point with band energies (34 atoms, 18 k-points, bands at 7 k-points, spin-polarised): 3.3 min on 16 vCPUs (Intel Xeon).", "r²SCAN+U single point with independent-particle optics (34 atoms, 80 k-points, 222 bands, k·p interpolation between the k-points, spin-polarised): 4.3 min on 16 vCPUs (Intel Xeon).", "r²SCAN+U single point with independent-particle optics (34 atoms, 80 k-points, 1 k-point for the optics, 54 empty bands, spin-polarised): 4.6 min on 16 vCPUs (Intel Xeon).", "Together these used 3.2 vCPU-hours."]}}